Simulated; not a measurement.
{"formula": "C13H9AgN4O3", "space_group": "Cc", "property": "relaxed structure and formation energy", "method": {"name": "r²SCAN+rVV10", "program": "dft", "known_error": "On molecular and organic crystals with hydrogen in our tests, none with a Hubbard U, it put 14 formation energies 0.1 eV per atom below their measured enthalpies, and made volumes 5% too small, on average. Its competing phases and elements may have used one too. Put on one zero, their energies agreed within 0.13 meV per atom in nine of ten, but about one magnetic run in fifty ended in another state."}, "notes": ["The hull is built from a list of measured and predicted phases of these elements, in the same method. Most of those were relaxed by a learned potential and then loosely by DFT, which in a few left the potential's cell as it was.", "In our tests the cohesive energies of 22 transition metals missed by 0.4 eV per atom on average, and a compound carries its elements' errors in proportion.", "The formation energy leaves out zero-point energy, which matters with so much hydrogen.", "An organic compound can lie far above the hull and still keep, since its bonds change only over high barriers.", "The groups are judged by their atoms' distances, and leave out bonds to metals.", "A label such as C1 counts that element's sites, in the structure's order.", "The formation energy is relative to fcc Ag, graphite, O₂ molecules, N₂ molecules and H₂ molecules.", "Our list of phases has no other structure of this formula, so none was compared.", "r²SCAN+rVV10 puts Cu's and Ag's filled d levels too high, so such a compound's gap is typically 0.6 to 1.1 eV too narrow, and can close."], "caution": "Some of these results are doubtful; see the notes after them.", "structure": {"cell": {"a": 13.882, "b": 12.588, "c": 6.883, "beta": 103.44}, "sites": [["Ag", "4a", 0.0007, 0.1819, 0.0146], ["C", "4a", 0.0655, 0.0633, 0.6009], ["C", "4a", 0.1273, 0.1512, 0.6168], ["C", "4a", 0.135, 0.4221, 0.9978], ["C", "4a", 0.1658, 0.4742, 0.519], ["C", "4a", 0.1972, 0.0526, 0.139], ["C", "4a", 0.1992, 0.3405, 0.0894], ["C", "4a", 0.2281, 0.1345, 0.6415], ["C", "4a", 0.2311, 0.1636, 0.1562], ["C", "4a", 0.2615, 0.4487, 0.6303], ["C", "4a", 0.264, 0.0312, 0.6521], ["C", "4a", 0.2963, 0.3667, 0.202], ["C", "4a", 0.327, 0.1898, 0.27], ["C", "4a", 0.326, 0.4735, 0.22], ["O", "4a", 0.4138, 0.2821, 0.868], ["O", "4a", 0.4452, 0.1247, 0.999], ["O", "4a", 0.4785, 0.1603, 0.7131], ["N", "4a", 0.0989, 0.0364, 0.1118], ["N", "4a", 0.1682, 0.2381, 0.0718], ["N", "4a", 0.3578, 0.2885, 0.2962], ["N", "4a", 0.4455, 0.1891, 0.8622], ["H", "4a", 0.0618, 0.4011, 0.9112], ["H", "4a", 0.0962, 0.2303, 0.6124], ["H", "4a", 0.1158, 0.4127, 0.4463], ["H", "4a", 0.2785, 0.2009, 0.6531], ["H", "4a", 0.286, 0.3669, 0.6475], ["H", "4a", 0.3422, 0.0162, 0.6669], ["H", "4a", 0.376, 0.1285, 0.3475], ["H", "4a", 0.3995, 0.493, 0.3075], ["H", "4a", 0.4863, 0.4258, 0.0788]], "relaxed_in": "r²SCAN+rVV10", "before_relaxation": {"source": "a measured one from the Crystallography Open Database", "space_group": "Cc", "cell": {"a": 14.157, "b": 12.919, "c": 7.267, "beta": 104.78}, "sites": [["Ag", "4a", 0, 0.1779, 0], ["C", "4a", 0.0664, 0.061, 0.5891], ["C", "4a", 0.1274, 0.1466, 0.6307], ["C", "4a", 0.1362, 0.4103, 0.9931], ["C", "4a", 0.1662, 0.4892, 0.5051], ["C", "4a", 0.1961, 0.0518, 0.1624], ["C", "4a", 0.1994, 0.3321, 0.0894], ["C", "4a", 0.2257, 0.1292, 0.6902], ["C", "4a", 0.2295, 0.162, 0.175], ["C", "4a", 0.2602, 0.4628, 0.6111], ["C", "4a", 0.2614, 0.0296, 0.7032], ["C", "4a", 0.295, 0.3594, 0.1973], ["C", "4a", 0.3245, 0.1901, 0.2844], ["C", "4a", 0.3238, 0.4638, 0.2046], ["O", "4a", 0.4227, 0.2935, 0.8053], ["O", "4a", 0.4523, 0.1597, 0.9875], ["O", "4a", 0.4833, 0.1588, 0.7176], ["N", "4a", 0.0989, 0.0359, 0.1044], ["N", "4a", 0.1686, 0.2323, 0.0821], ["N", "4a", 0.3555, 0.2852, 0.2976], ["N", "4a", 0.4538, 0.2052, 0.8402], ["H", "4a", 0.0739, 0.3932, 0.9212], ["H", "4a", 0.1022, 0.2135, 0.6184], ["H", "4a", 0.124, 0.4379, 0.4424], ["H", "4a", 0.2685, 0.1848, 0.7221], ["H", "4a", 0.2797, 0.3938, 0.6179], ["H", "4a", 0.3283, 0.0173, 0.7389], ["H", "4a", 0.3658, 0.1386, 0.3488], ["H", "4a", 0.3863, 0.4827, 0.2732], ["H", "4a", 0.4993, 0.428, 0.0484]]}}, "values": {"formation_energy_eV_per_atom": -0.028, "energy_above_hull_meV_per_atom": 376, "cohesive_energy_eV_per_atom": 5.1, "band_gap_eV": 1.55, "gap_is_direct": false, "least_direct_gap_eV": 1.61, "density_g_per_cm3": 2.14, "volume_Å3_per_atom": 9.75, "magnetic_order": "none", "covalent_groups_of_non_metals_per_formula_unit": {"C13H9N3": 1, "NO3": 1}, "dimensions_of_bonding": 1, "is_polar": true, "nearest_neighbours_Å": {"C–H": 1.08, "O–N": 1.24, "C–N": 1.31, "Ag–N": 2.22}, "neighbours": {"Ag": "3 N (1 at 2.22, 1 at 2.29 and 1 at 2.37 Å) and 2 O at 2.47 and 2.99 Å", "C1 and C12": "1 H at 1.08 Å, 1 N at 1.31 to 1.33 Å and 1 C at 1.39 to 1.42 Å (N–C–C 122 to 123°)", "C2, C3, C4, C7, C9, C10 and C13": "1 H at 1.08 to 1.09 Å and 2 C at 1.37 to 1.41 Å (C–C–C 118 to 121°)", "C5, C6, C8 and C11": "1 N at 1.32 to 1.36 Å and 2 C at 1.39 to 1.47 Å", "O1": "1 N at 1.25 Å and 1 Ag at 2.99 Å (N–O–Ag 85°)", "O2": "1 N at 1.24 Å", "O3": "1 N at 1.27 Å and 1 Ag at 2.47 Å (N–O–Ag 109°)", "N1, N2 and N3": "2 C at 1.31 to 1.36 Å (118° apart) and 1 Ag at 2.22 to 2.37 Å", "N4": "3 O (1 at 1.24, 1 at 1.25 and 1 at 1.27 Å)", "H1, H2, H3, H4, H5, H6, H7, H8 and H9": "1 C at 1.08 to 1.09 Å"}, "shortest_distances_of_other_pairs_Å": {"Ag–C": 3.06}, "lowest_mixture_of_other_formulas": [{"formula": "NH4CH2O2N", "space_group": "Ibam", "share_of_atoms": 0.55, "formation_energy_eV_per_atom": -0.731, "structure_is_from": "the Materials Project"}, {"formula": "C", "share_of_atoms": 0.383}, {"formula": "N2", "space_group": "P4_2/mnm", "share_of_atoms": 0.033, "formation_energy_eV_per_atom": -0.047, "structure_is_from": "the Materials Project"}, {"formula": "Ag", "share_of_atoms": 0.033}], "energy_above_that_mixture_meV_per_atom": 376}, "measured": ["Measured at an unlisted temperature: a = 14.157 Å, b = 12.919 Å, c = 7.267 Å and β = 104.78° (Acta Crystallographica C, 1999; COD 2009278). The relaxed volume is 9.0% smaller. In the measured cell, the relaxed fractional coordinates put the farthest atom 0.59 Å from its measured place. One N atom's 3 nearest O in the measured crystal lie at a mean of 1.23 Å, and in the relaxed one the same atoms lie at a mean of 1.26 Å. Either the calculation or the measurement may be at fault, since published coordinates are often much less sure than the cell."], "notes_on_the_results": {"notes": ["DFT reaches this structure both by itself and after a learned potential has taken the relaxation's first steps. No distortion of lower symmetry was looked for, except any that an order of spins or orbitals brings, so the crystal may be unstable against one.", "The crystal's relaxation moved far from the starting structure.", "Its volume ends 9% smaller than in the measured structure from which it began. The calculation leaves out thermal and zero-point expansion.", "The strongest bonds, judged by their lengths, form chains, and the shortest contact between those is H–H at 2.09 Å. Between atoms other than H it is C–O at 2.88 Å.", "No moments survive from a start with parallel spins.", "The band gap is indirect, from the zone-boundary point k = (1, 0, 0) to Γ. The least direct gap lies at the zone-boundary point k = (1, 0, 0). Here k is in the reciprocal axes of the conventional cell."]}, "run_times": {"relaxation_and_ground_state": ["The learned potential PET-MAD, first guess at the structure, which DFT may not use (60 atoms): 58 s on 4 vCPUs (AMD EPYC).", "r²SCAN+rVV10 single point, 2 runs (60 atoms, 18 k-points, spin-polarised): 27 s each on 16 vCPUs (AMD EPYC).", "r²SCAN+rVV10 relaxation, 5 runs (60 atoms): from 18 s (24 k-points, 2 steps) to 1.7 min (18 k-points, 22 steps) on 16 vCPUs (AMD EPYC), summing to 4.0 min.", "r²SCAN+rVV10 single point with band energies, 2 runs (60 atoms, 24 k-points): 29 s (bands at 32 k-points) and 56 s (bands at 58 k-points) on 16 vCPUs (AMD EPYC).", "Together these used 1.7 vCPU-hours."]}}